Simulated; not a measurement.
{"formula": "Sr2Ca6Ni", "space_group": "Fm-3m", "property": "plasma frequency and Fermi velocity", "method": {"name": "r²SCAN", "program": "The DFT code and BoltzTraP2 26.3.1", "known_error": "In our tests on 28 metals, its plasma frequencies missed the measured ones by 13% in the median and were mostly too high, most of all in the magnets Fe and FeSn, at 1.7 and 2.6 times the measured."}, "notes": ["BoltzTraP2 interpolated the bands from 364 irreducible k-points. The sums over the Fermi surface are at 300 K, without spin–orbit coupling. The plasma frequency is Drude's, unscreened. All electrons are taken to have one mean free path λ, which isn't calculated. Correlations that make electrons heavier are left out.", "These are the figures of the magnetic order that is given, and can change much with that order.", "The remaining notes are on the crystal's structure and ground state.", "r²SCAN can give a metal moments that are too large, or that the real one lacks, and can choose the wrong order."], "structure": {"cell": {"a": 11.397}, "sites": [["Sr", "8c", 0.25, 0.25, 0.25], ["Ca", "24e", 0.244, 0, 0], ["Ni", "4a", 0, 0, 0]], "relaxed_in": "r²SCAN", "starting_structure": "a calculated one from the Alexandria database"}, "values": {"plasma_frequency_eV": 3.01, "rms_fermi_velocity_1e5_m_per_s": 4.92, "resistivity_times_mean_free_path_1e-16_ohm_m2": 27.7, "spin_polarisation_of_current_percent": 7}, "ground_state": {"method": "r²SCAN", "program": "dft", "energy_above_hull_meV_per_atom": 18, "magnetic_order": "ferromagnetic"}, "notes_on_the_results": {"notes": ["The mean plasma frequency is 2.20 eV for the majority spin and 2.06 eV for the minority spin, which add in squares. In these sums the two spins have 0.26 and 0.33 states per eV and atom, with root-mean-square velocities of 5.44 and 4.48 × 10⁵ m/s. With one relaxation time, the current's spin polarisation is 7%, in favour of the majority spin."]}, "run_times": {"this_property": ["r²SCAN single point with band energies, 9 runs (9 atoms, 6×6×6 k-mesh, spin-polarised): from 17 s (bands at 16 k-points) to 43 s (bands at 320 k-points) on 16 vCPUs (AMD EPYC), summing to 4.3 min.", "BoltzTraP2, band interpolation and Boltzmann transport, 5 runs (9 atoms, 13 bands): from 5 s (16 irreducible k-points) to 10 s (364 irreducible k-points) on 4 vCPUs (AMD EPYC), summing to 37 s.", "Together these used 72 vCPU-minutes."]}}